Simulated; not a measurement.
{"formula": "La12Fe5C15", "space_group": "P-62m", "property": "relaxed structure and formation energy", "method": {"name": "r²SCAN", "program": "dft", "known_error": "On magnetic metals in our tests, it missed measured formation enthalpies by 0.08 eV per atom and volumes by 2% on average. Its competing phases and elements may have used any of our builds. Put on one zero, their energies agreed within 0.13 meV per atom in nine of ten, but about one magnetic run in fifty ended in another state."}, "notes": ["A learned potential took the relaxation's first steps, and DFT finished it. No distortion of lower symmetry was looked for, except any that an order of spins or orbitals brings, so the crystal may be unstable against one.", "The hull is built from a list of measured and predicted phases of these elements, in the same method. Most of those were relaxed by a learned potential and then loosely by DFT, which in a few left the potential's cell as it was.", "In our tests the cohesive energies of 22 transition metals missed by 0.4 eV per atom on average, and a compound carries its elements' errors in proportion.", "A label such as La1 counts that element's sites, in the structure's order.", "The formation energy is relative to double hcp La, ferromagnetic bcc Fe and graphite.", "Our list of phases has no other structure of this formula, so none was compared.", "r²SCAN puts the magnetic metals Cr, Fe and Co too low in energy beside many of their compounds, so one that has been made can seem unstable, most of all where that element is among its competing phases. In our tests, the formation energies of CoSb, Co₂P, Zr₂Co, HfCo₂, FeGe, FeSi and Cr₃Si lay about 0.1 to 0.2 eV per atom above measured ones, but those of Pt's alloys with Cr or Fe (CrPt₃, FePt, FePt₃ and Fe₃Pt) lay about as far below.", "r²SCAN can give a metal moments that are too large, or that the real one lacks, and can choose the wrong order."], "caution": "Some of these results are doubtful; see the notes after them.", "structure": {"cell": {"a": 10.88, "c": 5.481}, "sites": [["La", "3f", 0.2121, 0, 0], ["La", "3f", 0.5772, 0, 0], ["La", "6k", 0.1857, 0.4582, 0.5], ["Fe", "2c", "1/3", "2/3", 0], ["Fe", "3g", 0.8475, 0, 0.5], ["C", "3g", 0.1901, 0, 0.5], ["C", "3g", 0.5609, 0, 0.5], ["C", "3g", 0.6837, 0, 0.5], ["C", "6j", 0.193, 0.4848, 0]], "relaxed_in": "r²SCAN", "before_relaxation": {"source": "a guess, made by putting other elements into a known structure and scaling its cell", "space_group": "P-62m", "cell": {"a": 11.01, "c": 5.335}, "sites": [["La", "3f", 0.2081, 0, 0], ["La", "3f", 0.5657, 0, 0], ["La", "6k", 0.1842, 0.4542, 0.5], ["Fe", "2c", "1/3", "2/3", 0], ["Fe", "3g", 0.8444, 0, 0.5], ["C", "3g", 0.1966, 0, 0.5], ["C", "3g", 0.5474, 0, 0.5], ["C", "3g", 0.6758, 0, 0.5], ["C", "6j", 0.1923, 0.4759, 0]]}}, "values": {"formation_energy_eV_per_atom": -0.256, "energy_above_hull_meV_per_atom": 6, "cohesive_energy_eV_per_atom": 6.03, "band_gap_eV": 0.0, "states_at_fermi_level_per_eV_per_atom": 0.21, "unenhanced_sommerfeld_coefficient_mJ_per_K2_per_mol_of_atoms": 0.49, "density_g_per_cm3": 6.28, "volume_Å3_per_atom": 17.56, "magnetic_order": "antiferromagnetic", "kind_of_order_is_decided_in_this_method": false, "net_moment_μB_per_formula_unit": 0.0, "dimensions_of_bonding": 3, "is_polar": false, "nearest_neighbours_Å": {"C–C": 1.34, "Fe–C": 1.78, "La–C": 2.57}, "neighbours": {"La1": "4 C (2 at 2.64 and 2 at 2.75 Å), 4 Fe at 3.43 Å and 9 La at 3.65 to 4.00 Å", "La2": "8 C at 2.74 to 2.98 Å, 2 Fe at 3.25 Å and 11 La at 3.91 to 3.99 Å", "La3": "6 C at 2.57 to 2.87 Å, 3 Fe (1 at 3.16 and 2 at 3.40 Å) and 9 La at 3.50 to 3.99 Å", "Fe1": "3 C at 1.80 Å and 9 La (3 at 3.25 and 6 at 3.40 Å)", "Fe2": "3 C (1 at 1.78 and 2 at 1.90 Å), 2 Fe at 2.87 Å and 6 La (2 at 3.16 and 4 at 3.43 Å)", "C1": "2 Fe at 1.90 Å (98° apart) and 4 La (2 at 2.59 and 2 at 2.75 Å)", "C2": "1 C at 1.34 Å and 6 La (4 at 2.75 and 2 at 2.87 Å)", "C3": "1 C at 1.34 Å, 1 Fe at 1.78 Å (C–C–Fe 180°) and 4 La (2 at 2.57 and 2 at 2.98 Å)", "C4": "1 Fe at 1.80 Å and 5 La at 2.64 to 2.90 Å"}, "lowest_mixture_of_other_formulas": [{"formula": "La7Fe4C9", "space_group": "C2/m", "share_of_atoms": 0.781, "formation_energy_eV_per_atom": -0.253, "structure_is_by_analogy": true}, {"formula": "LaC", "space_group": "P-1", "share_of_atoms": 0.162, "formation_energy_eV_per_atom": -0.287, "structure_is_from": "Alexandria"}, {"formula": "La4C7", "space_group": "P2_1/c", "share_of_atoms": 0.057, "formation_energy_eV_per_atom": -0.325, "structure_is_by_analogy": true}], "energy_above_that_mixture_meV_per_atom": 6}, "notes_on_the_results": {"notes": ["The states at the Fermi level are averaged over about 0.1 eV. Its bands overlap so little that this average may be what gives it most of them, so they and the Sommerfeld coefficient are only rough.", "Through its 4 C, La1 shares edges with 5 La, and corners with 4 La (La–C–La 92 to 170°) and 6 Fe. Through its 8 C, La2 shares faces with 4 La, edges with 7 La and 2 Fe, and corners with 6 La and 2 Fe. Through its 6 C, La3 shares faces with 2 La, edges with 6 La and 1 Fe, and corners with 6 La (La–C–La 77 to 169°) and 3 Fe. Through its 3 C, Fe1 shares edges with 3 La, and corners with 9 La. Through its 3 C, Fe2 shares edges with 2 La, and corners with 8 La and 2 Fe (Fe–C–Fe 98°).", "The magnetic order is undecided, since the lowest states are too close to rank with confidence.", "A non-collinear magnetic order, of which none was calculated, is likely to be lower.", "In its magnetic order, a distortion shifts atoms by up to 0.02 Å, which is averaged out in the structure that is given.", "It has no gap, as the valence and conduction bands overlap, by at least 0.05 eV."]}, "run_times": {"relaxation_and_ground_state": ["The learned potential PET-OMat, first guess at the structure, which DFT may not use (32 atoms): 11 s on 4 vCPUs (AMD EPYC).", "r²SCAN single point, 27 runs: from 15 s (32 atoms, 45 k-points, spin-polarised) to 6.3 min (32 atoms, 324 k-points, spin-polarised) on 16 vCPUs, summing to 46 min.", "r²SCAN relaxation, 3 runs (spin-polarised): from 2.2 min (32 atoms, 112 k-points, 6 steps) to 5.4 min (64 atoms, 36 k-points, 5 steps) on 16 vCPUs (Intel Xeon), summing to 11 min.", "r²SCAN single point with band energies, 3 runs (64 atoms, 162 k-points, spin-polarised): from 10 min (bands at 79 k-points) to 12 min (bands at 17 k-points) on 16 vCPUs, summing to 32 min.", "Together these used 24 vCPU-hours."]}}